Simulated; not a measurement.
{"property": "how strain changes a hop's barrier", "host": "zinc-blende BN", "formula": "BN", "defect": "an interstitial Ru", "symbol": "Ru_i", "method": "Plane-wave PAW DFT in our DFT code, in a supercell of 256 sites with one k-point away from Γ, Gaussian smearing of 0.01 eV and no symmetry, at 0 K and without vibrations, dispersion or spin–orbit coupling. The starts are the lowest form and the highest saddle of the lowest path for long-range travel that a search with elastic bands had found in r²SCAN, without strain and with an older build. r²SCAN relaxed the atoms to 0.005 eV/Å without strain, and to 0.01 at each strain of the series. The saddle, to twice those forces, came from a minimum-mode search that tested its curvature and order once but not its ends, and was mostly followed by relaxations across that mode and our own Newton steps along it. HSE06 and PBEsol each moved the atoms again, without strain. Each method has its own lattice and elastic constants, and its cutoff's middle is 570 eV in r²SCAN, 510 eV in HSE06 and 510 eV in PBEsol. Each relaxed cell was searched for lower electronic states. A strained one starts from the unstrained structure and magnetic order, so another form may come lower under strain. Dipoles come from the stress less the perfect supercell's, averaged over the defect's own symmetry. Charged formation energies have Kumagai and Oba's correction, with r²SCAN's static permittivity and its slope in the strain. Their dipoles take the band edge's own slope, in place of the program's estimated offset. A barrier is a plain difference of energies.", "known_error": "This kind missed its check against measurements. The main methods missed five measured migration volumes, all small, by 93% of their mean size on average. Only one was in a host with a gap, germanium, where r²SCAN has the right sign but over twice the size. No saddle's anisotropy was checked. A migration volume can depend on the supercell's size, mostly in oxides and Ge. In r²SCAN a larger supercell changed 13 of 77 migration volumes by over 10% and 0.5 Å³, with a median of 19% among those. Ten of them were among the 32 in oxides, and two among the five in Ge.", "definitions": "Strain and stress are positive in tension. The conventional cell's a lies along x and its b in the plane of x and y, and tensors are listed as xx, yy, zz, yz, xz and xy. The elastic dipole is minus the formation energy's slope in the strain, with the atoms' chemical potentials fixed. The relaxation volume is that energy's slope in the pressure, where 1 Å³ is 6.24 meV/GPa. It's the crystal's change of volume at a fixed number of sites. An atom's listed neighbours are only its nearest, and may leave out bonds that are over about a tenth longer. A charged defect's values depend on where its electrons go, and have the Fermi level tied to the valence band's top unless they name the conduction band. Where a strain splits either edge, dipoles and slopes take its mean. The barrier is the saddle's energy over the lowest form's, which needn't lie beside it, and leaves out the defect's formation. The migration dipole is the saddle's less the mean over the lowest form's orientations, and a positive migration volume means that pressure raises the barrier. Under biaxial strain the crystal is a film on the named plane with a free face, and under uniaxial stress a bar along the named direction with free sides, both by linear elasticity. Slopes are for the printed orientation under each equivalent plane or direction. The series takes at each sign the one that lowers the energy most, as if the defect could turn, and does so for the form and the saddle separately, so it gives the easiest copy of this hop, which needn't be enough for long-range travel. The barrier's slopes hold only while a strain splits the lowest form's orientations by less than kT.", "notes": ["This charge needn't be the stable one at a given Fermi level."], "host_crystal": {"space_group": "F-43m", "a_b_c_Å": {"r²SCAN": [3.61, 3.61, 3.61], "HSE06": [3.596, 3.596, 3.596], "PBEsol": [3.606, 3.606, 3.606]}, "volume_per_atom_Å3": {"r²SCAN": 5.88, "HSE06": 5.81, "PBEsol": 5.86}, "bulk_modulus_GPa": {"r²SCAN": 390, "HSE06": 404, "PBEsol": 386}, "elastic_constants_in_r²SCAN_GPa": {"C11": 823, "C12": 174, "C44": 467}, "band_gap_eV": {"r²SCAN": 5.0, "HSE06": 5.8, "PBEsol": 4.29}, "gap_under_pressure_meV_per_GPa": {"r²SCAN": 3.3, "HSE06": 3.3, "PBEsol": 2.7}}, "lowest_form": {"charge": 2, "net_spin_μB": 0, "structure_in_r²SCAN": {"point_group_within_0.04_Å": "m", "in_words": "One Ru lies between the sites, with 4 B at 1.91 to 1.97 Å and 6 N at 1.98 to 2.02 Å. One B has 3 N at 1.38 to 1.49 Å and 1 Ru at 1.97 Å, and lies 0.57 Å from a site of B, which in the perfect crystal has 4 neighbours at a mean 1.56 Å. The host's other largest moves are B by 0.45 Å, B by 0.45 Å, B by 0.41 Å and N by 0.31 Å.", "nearest_atoms_Å": ["B -0.64 -0.64 -0.39", "Ru 0.64 0.64 0.39", "N -1.23 -1.23 -1.49", "N -1.33 0.46 0.33", "N 0.46 -1.33 0.33", "B 1.66 1.66 -0.84", "B 1.91 -0.12 1.63", "B -0.11 1.91 1.63", "N 0.79 0.79 -1.57", "N 2.65 0.62 0.56", "N 0.62 2.65 0.56", "N 0.73 0.73 2.41"]}, "Bader_charges_and_volumes_in_r²SCAN": "Ru +0.57 e and 9.9 Å³; B +2.23 e and 1.5 Å³; the perfect host's B +2.26 e and 1.5 Å³; the perfect host's N -2.26 e and 10.3 Å³", "elastic_dipole_eV": {"r²SCAN": [55.1, 55.1, 57.6, 7.4, 7.4, 16.0], "HSE06": [55.2, 54.5, 56.2, 11.1, 2.7, 18.0], "PBEsol": [53.3, 52.8, 54.4, 10.4, 2.5, 17.1]}, "relaxation_volume_Å3": {"r²SCAN": 22.9, "HSE06": 21.9, "PBEsol": 22.2}, "relaxation_volume_with_the_Fermi_level_at_the_conduction_band_Å3": {"r²SCAN": 24.0, "HSE06": 23.0, "PBEsol": 23.1}}, "saddle": {"charge": 2, "net_spin_μB": 0, "structure_in_r²SCAN": {"point_group_within_0.04_Å": "1", "in_words": "One Ru has 1 B at 1.79 Å, 3 N at 1.82 to 1.85 Å and 3 B at 2.20 to 2.21 Å, and lies 0.67 Å from a site of B, which in the perfect crystal has 4 neighbours at a mean 1.56 Å. One B lies between the sites, with 1 N at 1.34 Å, 1 B at 1.78 Å and 1 Ru at 1.79 Å. One N has 1 B at 1.34 Å and 3 B at 1.51 to 1.58 Å, and lies 0.42 Å from a site of N, which in the perfect crystal has 4 neighbours at a mean 1.56 Å. The host's other largest moves are N by 0.43 Å, N by 0.36 Å and N by 0.33 Å.", "nearest_atoms_Å": ["B 0.21 0.00 -0.54", "N -0.88 -0.78 -0.47", "Ru 0.67 0.78 1.01", "B -1.61 -1.48 0.65", "B 0.18 -1.64 -1.22", "B -1.67 0.36 -1.24", "N 1.37 -0.75 1.72", "N -0.87 1.47 1.70", "N 1.42 1.56 -0.48", "B 2.19 2.32 0.62", "B 2.19 0.33 2.54", "B 0.20 2.31 2.54"]}, "Bader_charges_and_volumes_in_r²SCAN": "Ru +0.61 e and 10.8 Å³; B +1.78 e and 2.5 Å³; N -2.40 e and 9.7 Å³", "elastic_dipole_eV": {"r²SCAN": [55.1, 57.1, 44.0, 0.7, 4.4, 5.2], "HSE06": [54.6, 56.8, 43.7, 0.2, 3.8, 4.4], "PBEsol": [52.4, 54.1, 42.7, 0.6, 4.0, 4.4]}, "relaxation_volume_Å3": {"r²SCAN": 21.4, "HSE06": 20.5, "PBEsol": 20.6}, "relaxation_volume_with_the_Fermi_level_at_the_conduction_band_Å3": {"r²SCAN": 22.4, "HSE06": 21.6, "PBEsol": 21.5}}, "hop": {"largest_moves_between_its_ends": "B by (-0.1, 0.0, -1.4) Å and Ru by (-0.9, -0.6, -0.9) Å", "barrier_eV": {"r²SCAN": 3.66, "HSE06": 3.79, "PBEsol": 3.41}, "migration_dipole_eV": {"r²SCAN": [-0.8, 1.1, -11.9, 0.7, 4.4, 5.2], "HSE06": [-0.7, 1.5, -11.6, 0.2, 3.8, 4.4], "PBEsol": [-1.1, 0.6, -10.8, 0.6, 4.0, 4.4]}, "migration_volume_Å3": {"r²SCAN": -1.6, "HSE06": -1.4, "PBEsol": -1.6}, "slopes_of_the_barrier": {"meV_per_%_of_biaxial_strain": {"(0 0 1)": {"r²SCAN": -53, "HSE06": -60, "PBEsol": -44}, "(0 1 0)": {"r²SCAN": 133, "HSE06": 129, "PBEsol": 122}, "(1 0 0)": {"r²SCAN": 104, "HSE06": 98, "PBEsol": 97}}, "meV_per_%_of_strain_under_uniaxial_stress": {"[1 1 0]": {"r²SCAN": -78, "HSE06": -73, "PBEsol": -66}, "[1 -1 0]": {"r²SCAN": 24, "HSE06": 13, "PBEsol": 21}, "[1 0 -1]": {"r²SCAN": 110, "HSE06": 103, "PBEsol": 101}, "[0 1 1]": {"r²SCAN": 45, "HSE06": 48, "PBEsol": 43}, "[0 1 -1]": {"r²SCAN": 60, "HSE06": 51, "PBEsol": 55}, "[1 0 1]": {"r²SCAN": 23, "HSE06": 28, "PBEsol": 22}}}, "classical_rates_with_an_assumed_prefactor_of_1e13_per_s": {"at_400_°C": {"log10_of_hops_per_s": {"r²SCAN": -14.4, "HSE06": -15.3, "PBEsol": -12.6}, "factor_at_1_GPa_of_pressure": {"r²SCAN": 1.2, "HSE06": 1.2, "PBEsol": 1.2}, "range_of_the_methods_in_decades": 2.8}}}, "agreement_of_the_methods": "Each of the defect's volumes and slopes has 3 methods. Of the 14 that aren't close to zero, they agree on every sign, and their range is a median 9% of the largest size. A repeat with r²SCAN in VASP gave no value of the migration volume. Its relaxation didn't finish.", "series_in_r²SCAN": {"hydrostatic_pressure": {"volume_change_%": [-1.5, 0.0, 1.5], "pressure_GPa": [6.04, 0.0, -5.69], "lowest_form": {"mean_distance_from_Ru_to_its_4_nearest_B_Å": [1.92, 1.931, 1.942]}, "saddle": {"mean_distance_from_Ru_to_its_1_nearest_B_Å": [1.793, 1.795, 1.798]}, "barrier_eV": [3.605, 3.665, 3.721]}, "biaxial_strain_on_(0 0 1)_unless_another_is_named": {"strain_%": [-2.0, -1.0, 0.0, 1.0, 2.0], "stress_GPa": [-19.91, -9.59, 0.0, 8.9, 17.17], "volume_change_per_unit_strain": 1.58, "lowest_form": {"plane": ["(0 0 1)", "(0 0 1)", null, "(0 1 0)", "(0 1 0)"], "mean_distance_from_Ru_to_its_4_nearest_B_Å": [1.914, 1.922, 1.931, 1.944, 1.958]}, "saddle": {"plane": ["(0 1 0)", "(0 1 0)", null, "(0 0 1)", "(0 0 1)"], "mean_distance_from_Ru_to_its_1_nearest_B_Å": [1.8, 1.798, 1.795, 1.801, 1.813]}, "barrier_eV": [3.407, 3.546, 3.665, 3.621, 3.573]}, "uniaxial_stress_along_[1 1 0]_unless_another_is_named": {"strain_%": [-1.0, 0.0, 1.0], "stress_GPa": [-9.6, 0.0, 8.99], "volume_change_per_unit_strain": 0.79, "lowest_form": {"direction": ["[1 -1 0]", null, "[1 1 0]"], "mean_distance_from_Ru_to_its_4_nearest_B_Å": [1.924, 1.931, 1.934]}, "saddle": {"direction": ["[1 0 -1]", null, "[1 1 0]"], "mean_distance_from_Ru_to_its_1_nearest_B_Å": [1.792, 1.795, 1.79]}, "barrier_eV": [3.75, 3.665, 3.754]}}, "run_times": ["r²SCAN relaxation and search for lower states of the perfect supercell, in our DFT code (256 atoms): 100 s on 8 vCPUs (AMD EPYC).", "r²SCAN relaxation and search for lower states, in our DFT code (257 atoms): 635 s on 8 vCPUs (Intel Xeon).", "r²SCAN relaxations and searches for lower states under strain of the perfect supercell, in our DFT code, 6 runs (256 atoms): 153 to 380 s each on 8 vCPUs (AMD EPYC).", "r²SCAN relaxations and searches for lower states under strain, in our DFT code (257 atoms): 2,670 s on 8 vCPUs (Intel Xeon).", "r²SCAN saddle search and search for lower states, in our DFT code (257 atoms): 2,659 s on 8 vCPUs (Intel Xeon).", "r²SCAN saddle searches and searches for lower states under strain, in our DFT code (257 atoms): 3,441 s on 8 vCPUs (Intel Xeon).", "HSE06 relaxation and search for lower states of the perfect supercell, in our DFT code (256 atoms): 29 s on one H200.", "HSE06 relaxation and search for lower states, in our DFT code (257 atoms): 1,824 s on 8 vCPUs (AMD EPYC 9755).", "HSE06 saddle search and search for lower states, in our DFT code (257 atoms): 8,223 s on 8 vCPUs (Intel Xeon).", "PBEsol relaxation and search for lower states of the perfect supercell, in our DFT code (256 atoms): 63 s on 8 vCPUs (AMD EPYC).", "PBEsol relaxation and search for lower states, in our DFT code (257 atoms): 316 s on 8 vCPUs (Intel Xeon).", "PBEsol saddle search and search for lower states, in our DFT code (257 atoms): 511 s on 8 vCPUs (Intel Xeon)."]}